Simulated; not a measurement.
{"material": "amorphous B₀.₈Si₀.₂O₁.₆ on Si₃Ge", "family": "amorphous insulators on silicon, germanium and other cubic channels", "design": {"channel": "Si3Ge", "host": "B", "guest": "Si", "share": 0.2, "nitrogen": 0}, "what": "one periodic stack of amorphous B₀.₈Si₀.₂O₁.₆ and Si₃Ge(001), with two interfaces", "formula": "B44Ge24O104Si75", "method": "A stack is periodic, with two abrupt interfaces on Si₃Ge(001), and has no native oxide, interlayer, hydrogen or fixed charge. The insulator has just enough extra anions to take the electrons of the faces' cut bonds. The channel is an unstrained, ordered cell of eight atoms, and not a random alloy. The insulator was melted and quenched between the faces by the learned potential PET-MAD, with every mass set to 25 u, under restraints that keep the channel whole, its back bonds free of anions, the anions apart and the film unpolarised. Then r²SCAN relaxed it for up to about eight steps at one k-point, with the channel's inner planes held, and lined up the two sides by the potentials at their atoms. The insulator's edges are medians over 6 cells of the glass alone, which PET-MAD quenched and r²SCAN relaxed. They are from PBE0 with 1/ε∞ of exact exchange, in one snapshot of PET-MAD's zero-point and 300 K vibrations. The channel's edges are HSE06's at r²SCAN's lattice, with the valence edge raised as spin–orbit coupling raises r²SCAN's. The code is our DFT code, but for the channel's lattice and spin–orbit shift and the glass's ε∞, which are VASP's.", "check_against_measurements": {"summary": "This method failed its check, against internal photoemission from one group on 12 channels and photoemission from seven groups on silicon. Between channels, a change in the insulator's conduction edge over the channel's valence edge was 0.68 eV off (root mean square), where 0.5 was allowed and predicting no change gives 0.70. A change of insulator was 0.69 eV off for electrons, against 0.64, and 0.87 for holes, against 0.92. Without silica, both were about twice as far off as predicting no change. Against internal photoemission, the conduction edges of insulators other than silica lay 0.5 eV too low on silicon, on average, and 0.5 eV too high on germanium. Barriers for holes were 0.7 eV too high on average, and Al₂O₃'s and HfO₂'s on silicon 0.9 to 2.3 eV too high. Nine of the alloy channels weren't compared, SiGe among them. The channel's gap, which the barrier for electrons subtracts, is unchecked, as are the density, the permittivity and the bonds.", "properties": {}}, "caveats": ["The potential feels no long-range field, and it sets where the ions near the interface end up, and so the interface's dipole. Melting eight pairs again in r²SCAN moved their mean barriers by up to 0.7 eV, and the standard errors leave that out.", "A stack has a gap if r²SCAN gives it over 0.3 eV at its one k-point. The others are averaged in, and the mean is unsound if they are the majority.", "By our own rule, a cell is partly crystallised if its cations' strongest Bragg peak is over half a perfect crystal's. Glassy ones have 0.15 to 0.4 of it, and some lie between.", "The hybrid's gaps of these glasses can miss those of real films by about 2 eV either way. Silica's is 9.9 eV against a measured 8.9 (Afanas'ev and Stesmans, 2000)."], "this_stack": {"electron_barrier_ev": 3.448, "hole_barrier_ev": 6.021, "r2scan_gap_at_one_k_point_ev": 0.327}, "mean_of_all_stacks": {"electron_barrier_ev": 4.033, "hole_barrier_ev": 5.435, "percent_with_a_gap": 80.0}, "partly_crystallised": false, "strongest_bragg_peak_of_the_cations": 0.204, "mean_atom_of_the_channel_faces": {"bonds_to_insulator_anions": 1.938, "bonds_to_insulator_cations": 0.0, "bonds_along_the_face": 0.0, "share_with_under_four_bonds": 0.062}, "largest_force_left_ev_angstrom": 0.101, "quench_ps": 13.8, "structure_from_learned_potential": {"lattice_angstrom": [[10.99, 0.0, 0.0], [0.0, 10.99, 0.0], [0.0, 0.0, 33.112]], "sites_fractional": [["Si", 0.0167, 0.0221, 0.4176], ["Si", 0.2375, 0.2076, 0.4136], ["Si", 0.0379, 0.4979, 0.4234], ["Si", 0.2948, 0.8111, 0.4164], ["Si", 0.5046, 0.9982, 0.404], ["Si", 0.7057, 0.1936, 0.4207], ["Si", 0.5031, 0.5318, 0.417], ["Si", 0.7292, 0.7121, 0.4186], ["Ge", 0.1281, 0.363, 0.3761], ["Si", 0.3756, 0.1227, 0.3674], ["Ge", 0.1248, 0.8795, 0.376], ["Si", 0.3761, 0.6442, 0.3744], ["Ge", 0.6142, 0.3666, 0.3821], ["Si", 0.8704, 0.1247, 0.3766], ["Ge", 0.6352, 0.8586, 0.3725], ["Si", 0.8898, 0.6177, 0.3808], ["Si", 0.9946, 0.2482, 0.3332], ["Ge", 0.2462, 0.997, 0.3294], ["Si", 0.9991, 0.7475, 0.3348], ["Ge", 0.2511, 0.5025, 0.3344], ["Si", 0.5008, 0.2549, 0.3318], ["Ge", 0.7546, 0.9982, 0.3322], ["Si", 0.501, 0.7504, 0.3301], ["Ge", 0.7532, 0.4942, 0.3371], ["Si", 0.1236, 0.1264, 0.2904], ["Si", 0.3764, 0.3736, 0.2904], ["Si", 0.1236, 0.6264, 0.2904], ["Si", 0.3764, 0.8736, 0.2904], ["Si", 0.6236, 0.1264, 0.2904], ["Si", 0.8764, 0.3736, 0.2904], ["Si", 0.6236, 0.6264, 0.2904], ["Si", 0.8764, 0.8736, 0.2904], ["Si", 0.9986, 0.0014, 0.2498], ["Si", 0.2514, 0.2486, 0.2498], ["Si", 0.9986, 0.5014, 0.2498], ["Si", 0.2514, 0.7486, 0.2498], ["Si", 0.4986, 0.0014, 0.2498], ["Si", 0.7514, 0.2486, 0.2498], ["Si", 0.4986, 0.5014, 0.2498], ["Si", 0.7514, 0.7486, 0.2498], ["Ge", 0.1236, 0.3736, 0.2084], ["Si", 0.3764, 0.1264, 0.2084], ["Ge", 0.1236, 0.8736, 0.2084], ["Si", 0.3764, 0.6264, 0.2084], ["Ge", 0.6236, 0.3736, 0.2084], ["Si", 0.8764, 0.1264, 0.2084], ["Ge", 0.6236, 0.8736, 0.2084], ["Si", 0.8764, 0.6264, 0.2084], ["Si", 0.9986, 0.2486, 0.166], ["Ge", 0.2514, 0.0014, 0.166], ["Si", 0.9986, 0.7486, 0.166], ["Ge", 0.2514, 0.5014, 0.166], ["Si", 0.4986, 0.2486, 0.166], ["Ge", 0.7514, 0.0014, 0.166], ["Si", 0.4986, 0.7486, 0.166], ["Ge", 0.7514, 0.5014, 0.166], ["Si", 0.1236, 0.1264, 0.1245], ["Si", 0.3764, 0.3736, 0.1245], ["Si", 0.1236, 0.6264, 0.1245], ["Si", 0.3764, 0.8736, 0.1245], ["Si", 0.6236, 0.1264, 0.1245], ["Si", 0.8764, 0.3736, 0.1245], ["Si", 0.6236, 0.6264, 0.1245], ["Si", 0.8764, 0.8736, 0.1245], ["Si", 0.0036, 0.9966, 0.0861], ["Si", 0.2502, 0.2516, 0.0841], ["Si", 0.9972, 0.4989, 0.0843], ["Si", 0.2515, 0.7503, 0.0846], ["Si", 0.5009, 0.0018, 0.0834], ["Si", 0.7492, 0.2507, 0.0828], ["Si", 0.4994, 0.4972, 0.0837], ["Si", 0.7493, 0.7532, 0.0853], ["Ge", 0.1193, 0.3711, 0.0421], ["Si", 0.3774, 0.1288, 0.044], ["Ge", 0.1187, 0.8676, 0.0433], ["Si", 0.3795, 0.6294, 0.0445], ["Ge", 0.6172, 0.3684, 0.0399], ["Si", 0.8898, 0.1271, 0.0464], ["Ge", 0.6237, 0.87, 0.0408], ["Si", 0.8706, 0.6275, 0.0465], ["Si", 0.0315, 0.2134, 0.0021], ["Ge", 0.2455, 0.0034, 0.0042], ["Si", 0.0014, 0.7316, 0.0035], ["Ge", 0.2224, 0.5324, 0.0056], ["Si", 0.484, 0.2491, 0.9974], ["Ge", 0.7705, 1.0, 0.005], ["Si", 0.5187, 0.7243, 0.0003], ["Ge", 0.7348, 0.519, 0.0029], ["O", 0.0644, 0.213, 0.7415], ["O", 0.0551, 0.5858, 0.5843], ["O", 0.2854, 0.6153, 0.5125], ["B", 0.3212, 0.2827, 0.4915], ["O", 0.3453, 0.46, 0.8355], ["O", 0.2722, 0.505, 0.9563], ["O", 0.1231, 0.4837, 0.6438], ["B", 0.9892, 0.4947, 0.5649], ["O", 0.9032, 0.3492, 0.6559], ["Si", 0.6552, 0.1377, 0.9333], ["O", 0.9883, 0.5013, 0.5241], ["O", 0.1633, 0.5434, 0.4469], ["O", 0.348, 0.9787, 0.8314], ["Si", 0.9802, 0.944, 0.6864], ["B", 0.1419, 0.238, 0.8695], ["B", 0.4967, 0.1181, 0.7118], ["O", 0.4079, 0.7473, 0.8323], ["O", 0.9178, 0.5977, 0.922], ["B", 0.6598, 0.327, 0.6422], ["O", 0.6172, 0.8273, 0.4959], ["O", 0.5986, 0.6771, 0.8568], ["B", 0.6617, 0.0152, 0.8637], ["O", 0.9366, 0.1168, 0.8442], ["B", 0.8249, 0.1695, 0.8367], ["Si", 0.2659, 0.5501, 0.716], ["Si", 0.2851, 0.762, 0.5072], ["O", 0.9638, 0.257, 0.9627], ["Si", 0.7115, 0.7694, 0.8584], ["B", 0.5052, 0.671, 0.8296], ["O", 0.2373, 0.1255, 0.7118], ["O", 0.9315, 0.4108, 0.5878], ["O", 0.7661, 0.0679, 0.9576], ["O", 0.5523, 0.1509, 0.9689], ["O", 0.5378, 0.9806, 0.5396], ["B", 0.128, 0.811, 0.6144], ["O", 0.1558, 0.2728, 0.6524], ["O", 0.1053, 0.7012, 0.6411], ["Si", 0.3124, 0.1191, 0.8213], ["Si", 0.3985, 0.4895, 0.7915], ["B", 0.296, 0.9679, 0.6163], ["O", 0.3992, 0.3394, 0.9716], ["O", 0.8136, 0.7245, 0.8263], ["B", 0.1133, 0.7269, 0.6847], ["B", 0.6809, 0.3096, 0.8226], ["O", 0.6185, 0.6268, 0.9848], ["O", 0.8292, 0.455, 0.9678], ["O", 0.9152, 0.9734, 0.7288], ["O", 0.597, 0.0909, 0.429], ["B", 0.1758, 0.16, 0.7468], ["B", 0.5245, 0.8754, 0.5172], ["O", 0.2311, 0.8637, 0.6266], ["O", 0.8869, 0.8845, 0.6543], ["O", 0.2994, 0.9579, 0.956], ["B", 0.5913, 0.7452, 0.6502], ["O", 0.0031, 0.4016, 0.768], ["B", 0.9197, 0.9869, 0.4982], ["O", 0.0813, 0.8387, 0.6961], ["O", 0.7594, 0.2199, 0.4648], ["O", 0.0472, 0.0603, 0.6672], ["B", 0.6922, 0.3696, 0.8917], ["O", 0.0078, 0.8081, 0.8929], ["O", 0.4166, 0.8154, 0.5168], ["B", 0.4953, 0.2617, 0.7828], ["B", 0.0938, 0.4413, 0.8495], ["O", 0.2422, 0.7829, 0.461], ["O", 0.8672, 0.7829, 0.7588], ["O", 0.4335, 0.3673, 0.7687], ["B", 0.8499, 0.2133, 0.4937], ["O", 0.0648, 0.9447, 0.8405], ["B", 0.9798, 0.3034, 0.7448], ["B", 0.7392, 0.8484, 0.4883], ["B", 0.4642, 0.0266, 0.5685], ["O", 0.8772, 0.3222, 0.5129], ["O", 0.4088, 0.5032, 0.4545], ["O", 0.3949, 0.4904, 0.6286], ["O", 0.2957, 0.5543, 0.7631], ["O", 0.3885, 0.2219, 0.5196], ["O", 0.8047, 0.9288, 0.5086], ["O", 0.6276, 0.3561, 0.8564], ["O", 0.1104, 0.6411, 0.991], ["O", 0.6964, 0.2695, 0.9184], ["O", 0.721, 0.106, 0.8447], ["B", 0.3828, 0.8772, 0.941], ["O", 0.0981, 0.3193, 0.8414], ["B", 0.7655, 0.874, 0.6516], ["O", 0.4934, 0.1732, 0.7437], ["O", 0.9258, 0.7945, 0.9665], ["O", 0.9507, 0.4348, 0.4571], ["O", 0.7131, 0.7639, 0.6433], ["O", 0.7345, 0.3644, 0.6115], ["O", 0.5455, 0.6329, 0.6452], ["B", 0.08, 0.8703, 0.5471], ["O", 0.509, 0.5846, 0.7999], ["O", 0.3893, 0.9505, 0.5903], ["O", 0.2292, 0.4137, 0.7009], ["B", 0.9369, 0.4179, 0.4979], ["O", 0.8909, 0.9615, 0.7985], ["O", 0.773, 0.7812, 0.9029], ["O", 0.0219, 0.5187, 0.8279], ["O", 0.3777, 0.6058, 0.6893], ["O", 0.0962, 0.2333, 0.908], ["O", 0.2203, 0.1273, 0.783], ["O", 0.6571, 0.9024, 0.8474], ["O", 0.8716, 0.2894, 0.7242], ["Si", 0.2764, 0.5138, 0.4774], ["O", 0.4456, 0.8018, 0.9674], ["B", 0.9649, 0.0065, 0.8278], ["O", 0.6925, 0.9734, 0.6612], ["O", 0.7871, 0.7738, 0.4584], ["Si", 0.9064, 0.7395, 0.9192], ["B", 0.4578, 0.393, 0.613], ["B", 0.8917, 0.904, 0.7625], ["B", 0.0916, 0.8525, 0.8667], ["B", 0.2953, 0.4526, 0.8724], ["O", 0.8848, 0.5804, 0.7773], ["O", 0.1501, 0.6412, 0.7099], ["B", 0.0943, 0.5801, 0.6222], ["O", 0.3195, 0.2374, 0.4534], ["O", 0.0451, 0.8423, 0.5875], ["O", 0.0174, 0.9407, 0.5237], ["O", 0.62, 0.6156, 0.4315], ["O", 0.2065, 0.8088, 0.8677], ["B", 0.3455, 0.4149, 0.9431], ["O", 0.4071, 0.8683, 0.9014], ["B", 0.17, 0.3882, 0.6656], ["O", 0.3666, 0.4044, 0.9031], ["O", 0.7071, 0.2859, 0.6782], ["O", 0.1921, 0.8205, 0.5387], ["O", 0.6072, 0.0413, 0.9002], ["B", 0.9665, 0.497, 0.7915], ["O", 0.4037, 0.9111, 0.4277], ["O", 0.1361, 0.1167, 0.9917], ["O", 0.952, 0.964, 0.4557], ["O", 0.4994, 0.0487, 0.6805], ["O", 0.1763, 0.4853, 0.8779], ["B", 0.8578, 0.3743, 0.6179], ["O", 0.9455, 0.3915, 0.9083], ["O", 0.2689, 0.0749, 0.6344], ["B", 0.5725, 0.9532, 0.6674], ["O", 0.1283, 0.1173, 0.4294], ["B", 0.4378, 0.5764, 0.6548], ["O", 0.6214, 0.2809, 0.789], ["B", 0.8287, 0.307, 0.6866], ["B", 0.8539, 0.6954, 0.7887], ["Si", 0.3428, 0.8552, 0.8573], ["O", 0.238, 0.1644, 0.8612], ["B", 0.8581, 0.4803, 0.9246], ["O", 0.2573, 0.3856, 0.501], ["B", 0.0008, 0.2969, 0.9247], ["O", 0.471, 0.1466, 0.5797], ["O", 0.5199, 0.8423, 0.663], ["Si", 0.1758, 0.1338, 0.6671], ["O", 0.7478, 0.4738, 0.9007], ["O", 0.4348, 0.1946, 0.8139], ["B", 0.4307, 0.2434, 0.5577], ["O", 0.5371, 0.3349, 0.6386], ["O", 0.8088, 0.2854, 0.8244], ["O", 0.9111, 0.1167, 0.5058], ["O", 0.4274, 0.3561, 0.5751]]}, "structure_after_r2scan": {"lattice_angstrom": [[10.99, 0.0, 0.0], [0.0, 10.99, 0.0], [0.0, 0.0, 33.112]], "sites_fractional": [["Si", 0.0169, 0.0193, 0.416], ["Si", 0.2363, 0.2081, 0.4119], ["Si", 0.036, 0.499, 0.4207], ["Si", 0.293, 0.8104, 0.4123], ["Si", 0.5042, 0.998, 0.4017], ["Si", 0.7044, 0.1947, 0.4189], ["Si", 0.5008, 0.5313, 0.4148], ["Si", 0.7268, 0.7112, 0.4163], ["Ge", 0.1276, 0.3627, 0.3751], ["Si", 0.3757, 0.1244, 0.3666], ["Ge", 0.1227, 0.8791, 0.3742], ["Si", 0.3758, 0.644, 0.3729], ["Ge", 0.6119, 0.3655, 0.3818], ["Si", 0.869, 0.124, 0.3768], ["Ge", 0.6349, 0.8581, 0.3714], ["Si", 0.8906, 0.6198, 0.3802], ["Si", 0.9936, 0.2467, 0.3327], ["Ge", 0.2464, 0.9981, 0.3287], ["Si", 0.9987, 0.7471, 0.3335], ["Ge", 0.2511, 0.5027, 0.3335], ["Si", 0.5008, 0.255, 0.3309], ["Ge", 0.7548, 0.9988, 0.3315], ["Si", 0.5009, 0.7501, 0.329], ["Ge", 0.7528, 0.4945, 0.3369], ["Si", 0.1236, 0.1264, 0.2904], ["Si", 0.3764, 0.3736, 0.2904], ["Si", 0.1236, 0.6264, 0.2904], ["Si", 0.3764, 0.8736, 0.2904], ["Si", 0.6236, 0.1264, 0.2904], ["Si", 0.8764, 0.3736, 0.2904], ["Si", 0.6236, 0.6264, 0.2904], ["Si", 0.8764, 0.8736, 0.2904], ["Si", 0.9986, 0.0014, 0.2498], ["Si", 0.2514, 0.2486, 0.2498], ["Si", 0.9986, 0.5014, 0.2498], ["Si", 0.2514, 0.7486, 0.2498], ["Si", 0.4986, 0.0014, 0.2498], ["Si", 0.7514, 0.2486, 0.2498], ["Si", 0.4986, 0.5014, 0.2498], ["Si", 0.7514, 0.7486, 0.2498], ["Ge", 0.1236, 0.3736, 0.2084], ["Si", 0.3764, 0.1264, 0.2084], ["Ge", 0.1236, 0.8736, 0.2084], ["Si", 0.3764, 0.6264, 0.2084], ["Ge", 0.6236, 0.3736, 0.2084], ["Si", 0.8764, 0.1264, 0.2084], ["Ge", 0.6236, 0.8736, 0.2084], ["Si", 0.8764, 0.6264, 0.2084], ["Si", 0.9986, 0.2486, 0.166], ["Ge", 0.2514, 0.0014, 0.166], ["Si", 0.9986, 0.7486, 0.166], ["Ge", 0.2514, 0.5014, 0.166], ["Si", 0.4986, 0.2486, 0.166], ["Ge", 0.7514, 0.0014, 0.166], ["Si", 0.4986, 0.7486, 0.166], ["Ge", 0.7514, 0.5014, 0.166], ["Si", 0.1236, 0.1264, 0.1245], ["Si", 0.3764, 0.3736, 0.1245], ["Si", 0.1236, 0.6264, 0.1245], ["Si", 0.3764, 0.8736, 0.1245], ["Si", 0.6236, 0.1264, 0.1245], ["Si", 0.8764, 0.3736, 0.1245], ["Si", 0.6236, 0.6264, 0.1245], ["Si", 0.8764, 0.8736, 0.1245], ["Si", 0.0023, 0.9973, 0.0854], ["Si", 0.2499, 0.2525, 0.0836], ["Si", 0.9965, 0.499, 0.0837], ["Si", 0.2492, 0.7529, 0.084], ["Si", 0.5, 0.0028, 0.0831], ["Si", 0.747, 0.2527, 0.0825], ["Si", 0.4986, 0.4977, 0.0827], ["Si", 0.7492, 0.7538, 0.0847], ["Ge", 0.1206, 0.3733, 0.0405], ["Si", 0.376, 0.1284, 0.043], ["Ge", 0.1154, 0.8689, 0.0412], ["Si", 0.3779, 0.6327, 0.0438], ["Ge", 0.6179, 0.37, 0.0373], ["Si", 0.8904, 0.132, 0.0459], ["Ge", 0.6214, 0.8711, 0.0396], ["Si", 0.8688, 0.6271, 0.0452], ["Si", 0.0303, 0.2169, 0.0007], ["Ge", 0.2407, 0.0084, 0.0031], ["Si", 0.9977, 0.7299, 0.0015], ["Ge", 0.2212, 0.5381, 0.0046], ["Si", 0.4814, 0.249, 0.9965], ["Ge", 0.7626, 0.0108, 0.0058], ["Si", 0.5156, 0.7271, 0.9988], ["Ge", 0.7325, 0.5246, 0.0002], ["O", 0.0488, 0.218, 0.739], ["O", 0.0566, 0.5855, 0.5818], ["O", 0.2788, 0.6245, 0.5095], ["B", 0.3085, 0.2847, 0.4912], ["O", 0.3449, 0.4512, 0.8365], ["O", 0.2753, 0.5126, 0.9552], ["O", 0.116, 0.4764, 0.6403], ["B", 0.9748, 0.5102, 0.562], ["O", 0.8833, 0.3877, 0.6531], ["Si", 0.6547, 0.1414, 0.9311], ["O", 0.9816, 0.5098, 0.5213], ["O", 0.1616, 0.5466, 0.4438], ["O", 0.3329, 0.9794, 0.8291], ["Si", 0.9643, 0.9415, 0.689], ["B", 0.136, 0.2439, 0.8687], ["B", 0.4614, 0.0951, 0.7151], ["O", 0.3838, 0.7503, 0.8317], ["O", 0.9152, 0.6019, 0.9122], ["B", 0.6423, 0.3355, 0.6429], ["O", 0.5968, 0.8374, 0.4911], ["O", 0.5765, 0.6822, 0.8552], ["B", 0.6637, 0.0163, 0.8596], ["O", 0.9373, 0.1324, 0.832], ["B", 0.8203, 0.1744, 0.8285], ["Si", 0.2407, 0.5391, 0.719], ["Si", 0.2696, 0.7709, 0.5034], ["O", 0.9594, 0.2664, 0.962], ["Si", 0.695, 0.7675, 0.8574], ["B", 0.4827, 0.6768, 0.8284], ["O", 0.218, 0.1206, 0.7112], ["O", 0.8902, 0.4498, 0.5837], ["O", 0.7608, 0.0703, 0.9568], ["O", 0.5457, 0.1578, 0.964], ["O", 0.5332, 0.9754, 0.5427], ["B", 0.1217, 0.8067, 0.6143], ["O", 0.136, 0.2665, 0.6512], ["O", 0.0988, 0.6953, 0.6402], ["Si", 0.2981, 0.12, 0.8193], ["Si", 0.3807, 0.4908, 0.7919], ["B", 0.2911, 0.9621, 0.6185], ["O", 0.3913, 0.3408, 0.9729], ["O", 0.7907, 0.7132, 0.8246], ["B", 0.0994, 0.7212, 0.6837], ["B", 0.6682, 0.3097, 0.8182], ["O", 0.6139, 0.6296, 0.9821], ["O", 0.8231, 0.4714, 0.9618], ["O", 0.9186, 0.9741, 0.7338], ["O", 0.5968, 0.0909, 0.4267], ["B", 0.1568, 0.1599, 0.7461], ["B", 0.5101, 0.8817, 0.516], ["O", 0.226, 0.8567, 0.626], ["O", 0.8565, 0.8868, 0.6614], ["O", 0.2968, 0.9587, 0.9553], ["B", 0.5798, 0.709, 0.6627], ["O", 0.0061, 0.4076, 0.769], ["B", 0.9074, 0.9892, 0.4937], ["O", 0.0655, 0.8335, 0.6935], ["O", 0.7567, 0.2264, 0.4632], ["O", 0.0293, 0.0535, 0.6662], ["B", 0.6893, 0.3683, 0.8877], ["O", 0.9853, 0.8252, 0.8893], ["O", 0.3958, 0.8341, 0.5153], ["B", 0.4796, 0.2678, 0.7792], ["B", 0.0913, 0.4504, 0.8504], ["O", 0.2348, 0.7871, 0.4566], ["O", 0.8438, 0.7847, 0.7582], ["O", 0.4185, 0.3741, 0.7663], ["B", 0.8509, 0.2169, 0.4906], ["O", 0.0708, 0.9714, 0.8459], ["B", 0.9742, 0.3166, 0.7439], ["B", 0.7189, 0.8604, 0.4826], ["B", 0.4601, 0.0215, 0.5717], ["O", 0.8801, 0.3238, 0.5111], ["O", 0.4066, 0.5067, 0.453], ["O", 0.3776, 0.4748, 0.6333], ["O", 0.2646, 0.5451, 0.7663], ["O", 0.3643, 0.2172, 0.5207], ["O", 0.7787, 0.956, 0.4965], ["O", 0.619, 0.35, 0.8533], ["O", 0.1052, 0.6397, 0.9871], ["O", 0.6993, 0.271, 0.9149], ["O", 0.7248, 0.1003, 0.8376], ["B", 0.381, 0.8802, 0.9402], ["O", 0.0963, 0.3291, 0.8414], ["B", 0.7389, 0.856, 0.6663], ["O", 0.4764, 0.1877, 0.7346], ["O", 0.9186, 0.7877, 0.9639], ["O", 0.9492, 0.4358, 0.4548], ["O", 0.6998, 0.7401, 0.6579], ["O", 0.7073, 0.3849, 0.6115], ["O", 0.5417, 0.5943, 0.6557], ["B", 0.0559, 0.8691, 0.5456], ["O", 0.4853, 0.594, 0.7971], ["O", 0.3936, 0.9449, 0.5964], ["O", 0.1989, 0.4064, 0.7018], ["B", 0.9347, 0.422, 0.4956], ["O", 0.9038, 0.9367, 0.8038], ["O", 0.7581, 0.7786, 0.9013], ["O", 0.019, 0.5275, 0.8282], ["O", 0.3601, 0.5854, 0.6944], ["O", 0.0859, 0.2321, 0.9061], ["O", 0.1995, 0.1269, 0.7823], ["O", 0.6503, 0.9026, 0.844], ["O", 0.8696, 0.3183, 0.7211], ["Si", 0.2736, 0.5197, 0.4752], ["O", 0.4457, 0.8007, 0.964], ["B", 0.9705, 0.0145, 0.8272], ["O", 0.6558, 0.9427, 0.6794], ["O", 0.7734, 0.7756, 0.4573], ["Si", 0.8956, 0.7425, 0.9164], ["B", 0.4367, 0.3788, 0.6152], ["B", 0.8874, 0.8989, 0.7658], ["B", 0.0832, 0.8693, 0.8696], ["B", 0.2933, 0.4513, 0.8735], ["O", 0.8843, 0.5838, 0.7757], ["O", 0.1315, 0.6357, 0.7095], ["B", 0.0898, 0.576, 0.6204], ["O", 0.3122, 0.2398, 0.453], ["O", 0.0399, 0.8375, 0.5874], ["O", 0.9684, 0.9289, 0.5281], ["O", 0.6192, 0.6131, 0.4287], ["O", 0.1948, 0.8187, 0.8723], ["B", 0.3429, 0.4166, 0.944], ["O", 0.4051, 0.8787, 0.8997], ["B", 0.1504, 0.3818, 0.6649], ["O", 0.3619, 0.3996, 0.9038], ["O", 0.6984, 0.304, 0.6784], ["O", 0.1661, 0.8296, 0.5313], ["O", 0.614, 0.0475, 0.896], ["B", 0.9659, 0.5035, 0.7919], ["O", 0.4003, 0.911, 0.4239], ["O", 0.1317, 0.1191, 0.9873], ["O", 0.965, 0.9543, 0.4555], ["O", 0.4509, 0.9942, 0.6951], ["O", 0.1768, 0.4937, 0.8776], ["B", 0.8291, 0.4079, 0.6161], ["O", 0.9426, 0.3944, 0.905], ["O", 0.2533, 0.0695, 0.6344], ["B", 0.537, 0.9102, 0.6826], ["O", 0.1275, 0.1166, 0.4264], ["B", 0.4254, 0.5505, 0.6618], ["O", 0.6051, 0.2823, 0.7849], ["B", 0.8183, 0.3358, 0.6849], ["B", 0.8384, 0.6932, 0.7878], ["Si", 0.3297, 0.8616, 0.8583], ["O", 0.2341, 0.173, 0.8595], ["B", 0.8541, 0.4868, 0.919], ["O", 0.2528, 0.3928, 0.4995], ["B", 0.9941, 0.3008, 0.9235], ["O", 0.4554, 0.1428, 0.5797], ["O", 0.4964, 0.7972, 0.674], ["Si", 0.1573, 0.128, 0.6665], ["O", 0.7454, 0.474, 0.8937], ["O", 0.4199, 0.1898, 0.8066], ["B", 0.4074, 0.2374, 0.5586], ["O", 0.521, 0.3184, 0.6383], ["O", 0.7956, 0.2894, 0.8168], ["O", 0.9174, 0.12, 0.4997], ["O", 0.3997, 0.3481, 0.5775]]}, "definitions": "The barrier for holes is the channel's valence edge less the insulator's, and that for electrons is the insulator's conduction edge less the channel's. By our own rule, the glass's valence edge passes over one filled level for every 20 anions, which in oxides usually puts it 0.2 to 0.7 eV under the highest, and with nitrogen can put it further. Its conduction edge passes over up to as many empty levels that are spread over fewer than ten atoms.", "run_times": ["r²SCAN and HSE06 on the channel's crystal in our DFT code (8 atoms): 120 s on 16 vCPUs (Intel Xeon).", "melt, quench and vibrations of the glass with PET-MAD, 6 runs (130 atoms): 3,027 to 3,882 s each on 4 vCPUs (AMD EPYC).", "r²SCAN relaxation of the glass in our DFT code, 6 runs (130 atoms): 197 to 810 s each on 16 vCPUs (AMD EPYC, Intel Xeon).", "levels of the glass in our DFT code, once with HSE06 and twice with dielectric-dependent PBE0, 6 runs (130 atoms): 247 to 446 s each on 16 vCPUs (AMD EPYC).", "melt and quench of the insulator on the channel with PET-MAD, 10 runs (247 atoms): 653 to 1,836 s each on 16 vCPUs (AMD EPYC, Intel Xeon).", "r²SCAN relaxation of the stack in our DFT code, 10 runs (247 atoms): 145 to 438 s each on 16 vCPUs (AMD EPYC, Intel Xeon)."]}